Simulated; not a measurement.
{"formula": "CdZn4Se5", "space_group": "R3m", "property": "orbital make-up of the electronic states", "method": {"name": "r²SCAN, with Löwdin's projections of the states", "program": "our DFT code", "known_error": "In our tests on 61 crystals, our DFT code and VASP agreed within 0.05 eV on a centre and 1 point on a share nine times in ten, but another choice of orbitals often changes a share by 10 to 60% of itself, and typically moves a centre by 0.1 eV, or by 0.3 for an early metal's d and 0.7 for a metal's p."}, "notes": ["Our DFT code projects the states on free atoms' orbitals, made orthogonal by Löwdin's method, and our own script averages over energy, so counts and shares are approximate.", "A shell's centre is the mean energy of the middle 80% of its filled states, over all its element's atoms, and its marks are the means around their 10% and 90% points. Its count includes its share of the bonds, so a formally empty shell has one too.", "In our tests against measurement (in arXiv:1505.05245 and arXiv:2007.11150), r²SCAN put the d states of Zn and Cd 1.6 to 3.2 eV too high.", "Energies are from the valence-band top, and states are counted down to −17 eV. A shell may have gaps between its marks, so its centre is a mean and needn't be a level. Weight in a distant band can pull a mark far out, and the centre too.", "The shares of the highest filled and the lowest empty state are means over any states that are degenerate with them. Those within 0.3 eV can differ, since a flatter band nearby can outweigh that state.", "These states are calculated without spin–orbit coupling, which would split Se 4p.", "The remaining notes are on the crystal's structure and ground state.", "The gap in r²SCAN is typically 20 to 30% too narrow, by our tests."], "caution": "Some of these results are doubtful; see the notes after them.", "structure": {"cell": {"a": 4.061, "c": 50.14}, "sites": [["Cd", "3a", 0, 0, 0], ["Zn", "3a", 0, 0, 0.1979], ["Zn", "3a", 0, 0, 0.4018], ["Zn", "3a", 0, 0, 0.5958], ["Zn", "3a", 0, 0, 0.7998], ["Se", "3a", 0, 0, 0.0526], ["Se", "3a", 0, 0, 0.2468], ["Se", "3a", 0, 0, 0.4507], ["Se", "3a", 0, 0, 0.6445], ["Se", "3a", 0, 0, 0.8487]], "relaxed_in": "r²SCAN", "starting_structure": "a calculated one from the Alexandria database"}, "values": {"filled_shells": {"Cd 4d": {"electrons_per_atom": 10.0, "centre_eV": -8.06, "lower_mark_eV": -8.3, "upper_mark_eV": -7.7}, "Zn 3d": {"electrons_per_atom": 10.0, "centre_eV": -6.58, "lower_mark_eV": -6.8, "upper_mark_eV": -6.2}, "Se 4p": {"electrons_per_atom": 5.2, "centre_eV": -2.55, "lower_mark_eV": -5.4, "upper_mark_eV": -0.9}}, "shares_within_0.3_eV_of_the_valence_band_top_percent": {"Se 4p": 92, "Cd 4d": 4, "Zn 3d": 2, "the rest": 2}, "shares_within_0.3_eV_of_the_conduction_band_bottom_percent": {"Se 4p": 9, "the rest": 91}, "shares_of_the_highest_filled_state_percent": {"Se 4p": 93, "Cd 4d": 4, "Zn 3d": 2, "the rest": 1}, "shares_of_the_lowest_empty_state_percent": {"Se 4p": 1, "the rest": 99}}, "ground_state": {"method": "r²SCAN", "program": "our DFT code", "energy_above_hull_meV_per_atom": 17, "magnetic_order": "none"}, "notes_on_the_results": {"notes": ["The rest of the states lies in shells that aren't named, such as most elements' outer s, or in no orbital, as between the atoms. At the conduction-band bottom it is so large that the named shells are a poor description. Most metals' empty p shells aren't projected on, so their neighbours' counts and shares take in part of that weight.", "The remaining notes are on the crystal's structure and ground state.", "Another structure of this formula, one from the Materials Project in space group I-4m2, lies 8 meV per atom below the crystal."]}, "run_times": {"this_property": ["Our DFT code, r²SCAN single point with density of states (10 atoms, 7×7×7 k-mesh, 16×16×16 k-mesh for the density of states): 62 s on 16 vCPUs (AMD EPYC)."]}}